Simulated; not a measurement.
{"material": "amorphous Ge₂₄Ag₉Te₆₇", "family": "selector and phase-change alloys", "design": {"base": "Te", "second": "Ge", "second_percent": 24, "third": "Ag", "third_percent": 9, "fourth": null, "fourth_percent": 0}, "nominal_atomic_percent": {"Ag": 9.0, "Ge": 24.0, "Te": 67.0}, "method": "One cell of this glass, which learned potentials quenched from the melt and DFT then relaxed. One cell's values scatter about the glass's. The melts were cooled under a load, which was chosen to bring six trial glasses near their measured densities. So fast a quench leaves more disorder than a real glass has, and the composition may really crystallise or unmix. VASP then calculated the cells in r²SCAN+rVV10 at one k-point, without spin. A cell counts as relaxed if no force is over 0.15 eV/Å. A learned potential proposes how the ions follow a strain or a field, and directions in which it slides are pinned. That can leave one cell's modulus a fifth too high. The moduli are Voigt's averages, an upper bound. Neighbours are counted within 0.4 Å of the sum of their covalent radii but not across four-membered rings, and their means are over the atoms. The mean bond length averages each kind of bond's median. The formation energy is from the elements' crystals and molecules, whose runs had their own cutoff and k-meshes, with no correction. The electrons' responses are plain r²SCAN's. The spectrum is of independent electrons on a finer mesh, with the empty bands raised by HSE06's shift. Tauc's line is fitted where α is 100,000 to 400,000 per cm. The index is at 1550 nm, from that spectrum alone. The index leaves out the defects' absorption, below the Tauc gap or under 0.25 eV in r²SCAN. A nearly gapless cell's index can be a fifth from the others'.", "check_against_measurements": {"summary": "Against measurements on chalcogenide films and glasses, this method's mean error, and its root-mean-square error in a change, were: density 3% low and 4% (32 cases, and 1 with no value); Young's modulus 14% low and 20% (32 cases); index 7% high and 11% (18 cases); dielectric constant κ 4% high and 24% (8 cases, and 2 with no value); Tauc gap 22% low and 29% (27 cases). Over amorphous materials of all sorts, they were 1% high and 2% for 50 bond lengths, and 1% high and 13% for 53 coordination numbers. Between like materials the Tauc gap did no better than predicting no change. There were too few cases to judge dielectric constant κ. No formation energy or thermal conductivity was compared.", "properties": {"density": {"bar": "met", "least_change_taken_as_resolved": "10%"}, "Young's modulus": {"bar": "missed, with an error in a change of 20%, against a bar of 13% and 44% for predicting no change", "least_change_taken_as_resolved": "22%"}, "refractive index": {"bar": "missed, with an error in a change of 11%, against a bar of 3.5% and 22% for predicting no change", "least_change_taken_as_resolved": "13%"}, "mean bond length": {"bar": "missed, with an error in a change of 2.7% among films, against a bar of 2% and 22% for predicting no change", "least_change_taken_as_resolved": "4%"}, "mean coordination number": {"bar": "missed, with an error in a change of 13% (15% among films), against a bar of 10% and 69% for predicting no change", "least_change_taken_as_resolved": "17%"}}, "failed": {"Tauc gap, between like materials": "an error in a change of 29%, against a bar of 9% and 24% for predicting no change"}}, "atoms_in_the_cell": {"Ag": 8, "Ge": 24, "Te": 66}, "density_g_per_cm3": 5.963, "youngs_modulus_gpa": 23.083, "mean_coordination": 3.082, "mean_bond_length_angstrom": 2.803, "formation_energy_ev_per_atom": 0.073, "refractive_index": 5.358, "bulk_modulus_gpa": 23.992, "shear_modulus_gpa": 8.616, "hse06_gap_between_levels_at_gamma_ev": 0.364, "failures": ["It gave no response to a field. Its gap in r²SCAN is under 0.25 eV, which is too narrow for a finite field."], "structure_from_the_learned_potential": {"cubic_cell_side_angstrom": 14.388, "positions_angstrom": {"Ag": [[13.637, 0.217, 2.582], [1.706, 5.271, 2.37], [13.782, 5.964, 12.118], [7.941, 1.581, 2.506], [1.6, 7.63, 12.699], [6.346, 6.607, 14.218], [8.292, 10.605, 11.532], [14.226, 7.604, 4.379]], "Ge": [[11.153, 0.714, 7.762], [9.152, 6.272, 6.204], [11.782, 12.964, 11.451], [7.29, 9.414, 7.568], [12.44, 3.457, 0.52], [4.381, 13.62, 5.774], [4.02, 10.76, 10.023], [0.739, 14.164, 8.134], [8.81, 3.823, 5.264], [0.185, 11.089, 0.322], [11.162, 9.476, 7.235], [5.624, 4.871, 2.996], [9.409, 9.655, 3.925], [4.875, 11.365, 0.046], [5.372, 5.114, 10.322], [11.878, 11.187, 9.537], [2.937, 10.168, 7.789], [8.659, 0.025, 10.994], [10.884, 10.724, 0.286], [1.125, 1.57, 1.49], [7.924, 3.24, 12.884], [3.28, 12.544, 11.684], [3.034, 9.726, 4.206], [4.974, 14.296, 2.98]], "Te": [[13.332, 11.906, 3.276], [5.271, 7.315, 8.935], [3.151, 2.046, 10.246], [5.769, 1.777, 13.232], [0.102, 10.199, 10.047], [11.502, 4.901, 12.923], [3.691, 6.165, 4.259], [9.849, 2.274, 11.434], [3.448, 13.898, 8.349], [8.753, 3.669, 0.894], [12.834, 2.902, 6.782], [6.733, 11.963, 3.167], [6.756, 14.031, 0.891], [6.387, 2.854, 4.516], [3.261, 2.471, 2.839], [12.051, 13.331, 5.975], [2.542, 10.542, 13.333], [1.358, 6.118, 10.303], [2.735, 1.935, 5.506], [6.096, 14.371, 11.044], [7.507, 5.571, 11.764], [10.664, 9.242, 10.953], [0.693, 11.402, 7.064], [3.0, 12.948, 1.659], [9.121, 11.055, 6.287], [11.442, 8.029, 4.906], [9.441, 7.938, 8.709], [13.506, 9.105, 12.962], [10.558, 2.274, 3.912], [6.837, 0.169, 6.705], [0.783, 12.908, 10.843], [4.199, 8.462, 11.363], [10.599, 12.048, 2.585], [0.808, 2.823, 8.602], [1.592, 7.873, 6.691], [12.269, 8.235, 1.023], [9.513, 12.817, 12.872], [5.601, 3.258, 8.546], [8.567, 9.518, 0.89], [3.291, 4.468, 11.825], [5.012, 9.796, 2.26], [4.724, 4.45, 0.564], [2.696, 7.349, 0.844], [4.881, 10.803, 6.089], [13.847, 7.576, 8.498], [6.548, 11.331, 9.448], [11.832, 4.716, 2.832], [2.643, 0.423, 14.016], [2.354, 4.647, 6.5], [0.609, 3.79, 0.118], [11.609, 0.921, 0.736], [14.254, 4.795, 4.367], [9.447, 13.144, 8.868], [9.962, 7.152, 14.186], [7.289, 7.87, 4.767], [14.266, 0.629, 5.393], [13.443, 13.94, 13.325], [8.625, 14.153, 4.639], [7.815, 6.201, 2.453], [1.82, 12.169, 4.545], [12.4, 0.841, 10.102], [9.06, 2.651, 7.726], [10.997, 4.596, 8.279], [0.91, 9.078, 2.188], [6.476, 9.199, 13.144], [6.449, 5.482, 6.881]]}}, "structure_relaxed_by_dft": {"cubic_cell_side_angstrom": 14.535, "positions_angstrom": {"Ag": [[13.982, 0.142, 2.633], [1.947, 5.228, 2.498], [14.1, 5.356, 12.405], [8.196, 1.614, 2.355], [1.33, 7.552, 13.086], [6.448, 6.638, 13.838], [8.448, 10.628, 11.574], [0.021, 7.531, 4.673]], "Ge": [[11.287, 0.674, 7.922], [9.578, 6.47, 6.543], [11.906, 13.052, 11.613], [7.307, 9.692, 7.563], [12.299, 3.384, 0.517], [4.482, 13.66, 5.766], [4.124, 11.0, 10.119], [0.838, 14.211, 8.14], [8.87, 3.972, 5.356], [0.187, 11.198, 0.586], [11.268, 9.677, 7.432], [5.848, 4.997, 3.031], [9.817, 9.513, 4.05], [4.781, 11.448, 0.017], [5.346, 5.205, 10.3], [11.988, 11.257, 9.714], [2.978, 10.25, 7.901], [8.772, 0.169, 11.066], [10.788, 10.906, 0.105], [1.077, 1.596, 1.319], [8.098, 3.294, 12.972], [3.354, 12.71, 11.948], [2.932, 9.637, 4.159], [5.071, 14.44, 2.927]], "Te": [[13.384, 11.914, 3.311], [5.444, 7.493, 8.982], [2.972, 2.262, 10.577], [5.912, 1.879, 13.31], [0.134, 10.59, 10.145], [11.517, 5.081, 13.096], [3.883, 6.134, 4.412], [10.156, 2.277, 11.741], [3.546, 14.169, 8.26], [8.876, 3.796, 0.861], [12.899, 2.877, 6.745], [6.655, 12.093, 3.101], [6.825, 14.209, 0.792], [6.559, 2.825, 4.381], [3.235, 2.537, 2.671], [12.147, 13.42, 6.102], [2.448, 10.604, 13.408], [1.299, 6.305, 10.613], [2.8, 1.805, 5.326], [6.208, 0.331, 10.964], [7.67, 5.47, 11.535], [10.952, 9.264, 11.181], [0.714, 11.485, 7.178], [2.99, 13.212, 1.606], [9.292, 11.192, 6.224], [11.702, 7.824, 5.379], [9.408, 8.191, 8.848], [13.658, 9.285, 13.338], [10.676, 2.314, 3.984], [6.892, 0.128, 6.661], [0.912, 13.284, 10.933], [4.314, 8.637, 11.389], [10.679, 12.503, 2.293], [0.603, 2.938, 8.642], [1.627, 7.865, 7.02], [12.232, 8.243, 1.0], [9.534, 12.929, 12.899], [5.128, 3.412, 8.409], [8.537, 9.761, 0.951], [3.361, 4.608, 12.02], [4.956, 9.884, 2.242], [5.027, 4.668, 0.57], [2.708, 7.342, 0.918], [4.868, 10.816, 6.092], [13.985, 7.796, 8.783], [6.683, 11.486, 9.534], [11.893, 4.663, 2.868], [2.748, 0.478, 14.025], [2.231, 4.413, 6.566], [0.448, 4.036, 0.344], [11.648, 0.464, 1.009], [0.076, 4.748, 4.52], [9.473, 13.408, 8.914], [9.897, 7.412, 14.275], [7.563, 8.188, 4.79], [14.298, 0.575, 5.411], [13.509, 13.84, 13.657], [8.587, 14.305, 4.515], [8.078, 6.324, 2.707], [1.662, 12.063, 4.494], [12.581, 0.764, 10.24], [9.137, 2.695, 7.824], [11.024, 4.68, 8.348], [0.824, 8.943, 2.321], [6.546, 9.328, 13.245], [6.398, 5.429, 6.83]]}}, "run_times": ["melt and quench on the learned potential PET-MAD-S 1.6 (with VASP's single points, to correct its pressure), 6 runs (98 to 102 atoms): 3,048 to 5,562 s each on 4 vCPUs (AMD EPYC, Intel Xeon).", "r²SCAN+rVV10 relaxation in VASP, 6 runs (98 to 102 atoms): 653 to 1,487 s each on 16 vCPUs (AMD EPYC, Intel Xeon).", "r²SCAN response to a field in VASP, with no result, 3 runs: 70 to 15,444 s each on 16 vCPUs (AMD EPYC, Intel Xeon).", "r²SCAN+rVV10 elastic constants in VASP, 6 runs (98 to 102 atoms): 909 to 2,707 s each on 16 vCPUs (AMD EPYC, Intel Xeon).", "HSE06 levels in VASP, 4 runs (98 to 102 atoms): 247 to 303 s each on 16 vCPUs (AMD EPYC, Intel Xeon).", "r²SCAN optical spectrum in VASP, 4 runs (98 to 102 atoms): 394 to 704 s each on 16 vCPUs (AMD EPYC, Intel Xeon).", "r²SCAN response to a field in VASP (102 atoms): 15,503 s on 16 vCPUs (AMD EPYC).", "r²SCAN+rVV10 force constants in VASP (102 atoms): 716 s on 16 vCPUs (AMD EPYC)."]}